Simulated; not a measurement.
{"formula": "RaCdOTe", "space_group": "P6_3mc", "property": "refractive index and optical absorption", "method": {"name": "r²SCAN+rVV10 by independent particles, moved to HSE06's gap, without excitons, local fields, phonons or spin–orbit coupling", "program": "dft", "known_error": "In our tests on 54 crystals with direct gaps over 1.2 eV, it missed the refractive index measured below the gap by 3% on average, while Abbe numbers were about a quarter too high, and absorption near the edge was often only half the measured."}, "notes": ["If p, d or f levels of Te form a band edge, spin–orbit coupling mixes them, which can shrink the spread between polarisations.", "The onsets share the error of HSE06's gap. In our tests on 150 semiconductors to which it gave 1 to 4 eV, HSE06 missed the measured gap by 0.3 eV on average, and was up to about 1 eV too narrow in ionic ones.", "The remaining notes are on the crystal's structure and ground state.", "Nearly all the compounds of Ra from which the hull is built are copies of like elements' compounds, so a missing competing phase is likelier than usual.", "The gap of an oxide of Zn, Cd, In or tetravalent Sn in r²SCAN+rVV10 is often half the real one.", "With spin–orbit coupling a gap in r²SCAN+rVV10 is usually too narrow, so it needn't be nearer the real one than the gap without."], "caution": "Some of these results are doubtful; see the notes after them.", "values": {"refractive_index_at_long_wavelengths": 2.34, "electronic_permittivity": 5.46, "refractive_index_at_589_nm": 2.52, "refractive_index_at_589_nm_by_polarisation": {"across c": 2.6, "along c": 2.35}, "birefringence_at_long_wavelengths": 0.156, "birefringence_at_589_nm": 0.252, "abbe_number": null, "onset_of_direct_absorption_at_1_per_μm_eV": 2.42, "onset_above_band_gap_eV": 0.03, "onset_of_direct_absorption_at_10_per_μm_eV": 3.17, "direct_absorption_at_589_nm_per_μm": 0, "efficiency_of_an_ideal_solar_cell_0.5_μm_thick_by_direct_absorption_percent": 13.4}, "structure": {"cell": {"a": 4.513, "c": 13.275}, "sites": [["Ra", "2b", "1/3", "2/3", 0], ["Cd", "2a", 0, 0, 0.2083], ["O", "2a", 0, 0, 0.0487], ["Te", "2b", "1/3", "2/3", 0.2929]], "relaxed_in": "r²SCAN+rVV10", "starting_structure": "a guess, made by putting other elements into another crystal's structure, with its cell estimated from like compounds, by learned potentials and a fit to DFT's volumes"}, "ground_state": {"method": "r²SCAN+rVV10", "program": "dft", "energy_above_hull_meV_per_atom": 0, "magnetic_order": "none"}, "notes_on_the_results": {"notes": ["Every transition is moved up by 0.46 eV, which makes the least direct gap 2.39 eV, as in HSE06. That is also its band gap.", "The transition across r²SCAN+rVV10's least direct gap, at Γ, is allowed: its Kane energy 2|p|²/m is 6.48 eV, as a mean over polarisations (9.7 across c and 0.00 along c). That is summed over the 2 transitions within about 0.03 eV of the lowest.", "Some polarisation reaches 1 per μm at 2.41 eV, and at 2.85 eV all of them do, a spread of 0.44 eV. By axis, it is first reached at 2.41 eV across c and 2.85 eV along c.", "Up to 9 eV, the mean ε₂, smoothed by 0.1 eV, has peaks of 7.3 at 4.3 eV, 7.8 at 5.1 eV and 9.1 at 6.0 eV.", "The mean index rises by 0.2028 from 656 to 486 nm, for an Abbe number of 7.5, which doesn't count, since the crystal absorbs at or near those wavelengths.", "Sunlight (AM1.5G) offers 7.6 mA/cm² above the band gap of 2.39 eV, of which a film 500 nm thick on a mirror, with no reflection at its front, absorbs 7.0. With only the radiative loss of a perfect absorber with that gap, a film's efficiency would be 13.4%.", "Spin–orbit coupling, which is left out, narrows the least direct gap by 0.28 eV, and may move the onsets by as much."]}, "run_times": {"this_property": ["HSE06 single point with band energies (8 atoms, 50 k-points, bands at 3 k-points): 46 s on 16 vCPUs (Intel Xeon).", "r²SCAN+rVV10 single point with independent-particle optics, 2 runs (8 atoms, 108 k-points): 49 s (1 k-point for the optics, 26 empty bands) and 7.3 min (52 empty bands, k·p interpolation between the k-points) on 4 vCPUs (Intel Xeon).", "Together these used 45 vCPU-minutes."]}}